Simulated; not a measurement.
{"formula": "RhPd2Au", "space_group": "R-3m", "property": "electric field gradients and quadrupole couplings", "method": {"name": "r²SCAN", "program": "our DFT code", "known_error": "These runs use our DFT code's usual PAW data, as the ground state did."}, "notes": ["The gradients are for atoms at rest. Vzz is the tensor's principal value of largest size. A coupling is the size of eQVzz/h, for the isotope's tabulated quadrupole moment Q (Stone, IAEA, INDC(NDS)-0833, 2021).", "Spin–orbit coupling is left out, which can move the gradients at and beside Au. In our tests it moved some heavy elements' by next to nothing, and Bi's in Bi₂Se₃ by over half.", "The gradients are those of the magnetic state, whose order, uneven filling of the orbitals or slight distortion can give a site a gradient or an asymmetry that the structure's symmetry forbids. Where it makes a site's atoms differ, the largest is given. An NQR line leaves out the hyperfine field of that order, which would split it.", "The remaining notes are on the crystal's structure and ground state.", "The magnetic orders were compared without spin–orbit coupling, which is strong on Rh, and can change which is lowest.", "r²SCAN can give a metal moments that are too large, or that the real one lacks, and can choose the wrong order."], "caution": "Some of these results are doubtful; see the notes after them.", "structure": {"cell": {"a": 2.795, "c": 27.338}, "sites": [["Rh", "3a", 0, 0, 0], ["Pd", "6c", 0, 0, 0.2532], ["Au", "3b", 0, 0, 0.5]], "relaxed_in": "r²SCAN", "starting_structure": "a calculated one from the Alexandria database"}, "values": {"sites": {"Rh": {"Vzz_1e21_V_per_m2": 1.62, "asymmetry": 0.0}, "Pd": {"Vzz_1e21_V_per_m2": 2.07, "asymmetry": 0.0, "isotope": "105Pd", "quadrupole_coupling_size_MHz": 33.1, "highest_NQR_line_MHz": 9.93}, "Au": {"Vzz_1e21_V_per_m2": 4.81, "asymmetry": 0.0, "Vzz_axis": "along c", "isotope": "197Au", "quadrupole_coupling_size_MHz": 63.6, "highest_NQR_line_MHz": 31.8}}}, "ground_state": {"method": "r²SCAN", "program": "our DFT code", "energy_above_hull_meV_per_atom": 86, "magnetic_order": "ferromagnetic"}, "notes_on_the_results": {"notes": ["By Löwdin's projections in our DFT code, Au's d orbitals hold 9.73 electrons, and dxy + dx²−y² − (dxz + dyz)/2 − dz² is 0.00, with z along the axis of Vzz. These counts move charge from anions to cations, so they compare only between sites with like neighbours, and to about 0.03 electron. A positive imbalance makes Vzz more positive, but uneven p orbitals, which aren't counted, often outweigh it.", "The gradient at Pd is what is left of large parts that cancel. In our repeats of gradients over 0.3 × 10²¹ V/m² that passed our other checks, our DFT code's and VASP's sizes differed by over a quarter at 3 of 36 sites of Pd.", "The gradient at Au is less sure than the known error says. Those of linear gold(I) were 11 to 38% too small, and those of square-planar gold(III) up to 1.9 mm/s off, most of all where the measured one is near zero.", "At Rh and Pd, a coarser mesh of k-points may change the gradient by up to a quarter, or by 0.04 × 10²¹ V/m² where it is small."]}, "run_times": {"this_property": ["Our DFT code, r²SCAN single point with electric field gradients (4 atoms, 16,000 k-points, spin-polarised): 2.6 min on 16 vCPUs (Intel Xeon).", "Our DFT code, r²SCAN single point with electric field gradients on a coarser k-mesh as a check (4 atoms, 6,912 k-points, spin-polarised): 1.8 min on 4 vCPUs (Intel Xeon).", "Our DFT code, r²SCAN single point (4 atoms, 3,456 k-points, spin-polarised): 2.1 min on 4 vCPUs (Intel Xeon).", "Together these used 57 vCPU-minutes."]}}